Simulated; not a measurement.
{"formula": "C30H44P2PtS2", "space_group": "P-1", "property": "band gap", "method": {"name": "HSE06, without phonons or spin–orbit coupling, but for the values that name the coupling", "program": "dft", "known_error": ""}, "notes": ["The change that spin–orbit coupling makes to the gap is from HSE06 made self-consistent with it.", "Coordinates of k are in the reciprocal axes of the conventional cell."], "values": {"band_gap_eV": 3.61, "gap_type": "indirect, but nearly direct", "valence_top_at": "zone-boundary point k = (0.5, −0.5, 0)", "conduction_bottom_at": "zone-boundary point k = (−0.5, 0.5, 0.5)", "least_direct_gap_eV": 3.62, "least_direct_gap_at": "zone-boundary point k = (0.5, 0, 0)", "band_gap_with_spin_orbit_eV": 3.58, "least_direct_gap_with_spin_orbit_eV": 3.6}, "structure": {"cell": {"a": 8.609, "b": 9.237, "c": 11.064, "alpha": 97, "beta": 103.17, "gamma": 116.78}, "sites": [["Pt", "1a", 0, 0, 0], ["C", "2i", 0.1283, 0.2949, 0.2881], ["C", "2i", 0.1505, 0.1863, 0.3761], ["C", "2i", 0.1707, 0.4285, 0.0752], ["C", "2i", 0.1902, 0.0449, 0.9142], ["C", "2i", 0.2029, 0.7011, 0.5391], ["C", "2i", 0.2437, 0.4597, 0.9625], ["C", "2i", 0.2627, 0.8521, 0.2108], ["C", "2i", 0.2936, 0.8159, 0.3306], ["C", "2i", 0.3061, 0.0696, 0.8601], ["C", "2i", 0.3937, 0.8917, 0.149], ["C", "2i", 0.4051, 0.1291, 0.6721], ["C", "2i", 0.4251, 0.3142, 0.1949], ["C", "2i", 0.4379, 0.1016, 0.7953], ["C", "2i", 0.4389, 0.5103, 0.7188], ["C", "2i", 0.4632, 0.8298, 0.3895], ["P", "2i", 0.185, 0.2616, 0.1417], ["H", "2i", 0.0145, 0.7334, 0.7449], ["H", "2i", 0.0243, 0.39, 0.0467], ["H", "2i", 0.0679, 0.0535, 0.3254], ["H", "2i", 0.0919, 0.6503, 0.5803], ["H", "2i", 0.1065, 0.2051, 0.459], ["H", "2i", 0.1346, 0.8486, 0.1647], ["H", "2i", 0.1897, 0.3436, 0.8891], ["H", "2i", 0.2076, 0.5443, 0.9178], ["H", "2i", 0.2135, 0.429, 0.3369], ["H", "2i", 0.24, 0.6053, 0.5152], ["H", "2i", 0.2413, 0.5433, 0.1533], ["H", "2i", 0.2743, 0.119, 0.6249], ["H", "2i", 0.2935, 0.2168, 0.4123], ["H", "2i", 0.2991, 0.4901, 0.6951], ["H", "2i", 0.3198, 0.8124, 0.6092], ["H", "2i", 0.3658, 0.9186, 0.0561], ["H", "2i", 0.3931, 0.5194, 0.9951], ["H", "2i", 0.4273, 0.2166, 0.2413], ["H", "2i", 0.4416, 0.4142, 0.7661], ["H", "2i", 0.4576, 0.2915, 0.1071], ["H", "2i", 0.467, 0.4886, 0.6288], ["H", "2i", 0.4942, 0.8099, 0.4843], ["S", "2i", 0.1137, 0.7516, 0.3969]], "relaxed_in": "r²SCAN+rVV10", "starting_structure": "a measured one from the Crystallography Open Database"}, "ground_state": {"method": "r²SCAN+rVV10", "program": "dft", "energy_above_hull_meV_per_atom": 147, "band_gap_eV": 2.92, "band_gap_with_spin_orbit_eV": 2.9, "magnetic_order": "none"}, "notes_on_the_results": {"notes": ["The remaining notes are on the crystal's structure and ground state.", "Its volume ends 5% smaller than in the measured structure from which it began. The calculation leaves out thermal and zero-point expansion.", "The crystal's relaxation began in space group P1 with 79 atoms in the primitive cell, and ended within 0.03 Å of the higher symmetry of space group P-1."]}, "run_times": {"this_property": ["HSE06 single point with band energies, 2 runs (79 atoms): 43 s (8 k-points, bands at 1 k-point) and 50 s (12 k-points, bands at 6 k-points) on 32 vCPUs (Intel Xeon).", "HSE06+SOC single point with band energies (79 atoms, 8 k-points, bands at 1 k-point): 8.2 min on 32 vCPUs (Intel Xeon).", "Together these used 5.2 vCPU-hours."]}}